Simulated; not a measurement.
{"formula": "SrCa8As6", "space_group": "R-3", "property": "band gap under pressure", "method": {"name": "r²SCAN+rVV10, from cells of slightly less and more volume with the shape and atoms relaxed, at 0 K", "program": "dft", "known_error": "In our tests of r²SCAN on nine mostly stiff crystals without moments, the gap's dE/d ln V was on average 1.0 eV from the measured one and its dE/dP 7 meV per GPa, though a soft crystal's error per GPa can be many times that."}, "notes": ["The remaining notes are on the crystal's structure and ground state.", "The gap in r²SCAN+rVV10 is typically 20 to 30% too narrow, by our tests."], "values": {"gap_slope_with_pressure_meV_per_GPa": -99.8, "gap_slope_with_log_volume_eV": 3.82, "least_direct_gap_slope_with_log_volume_eV": 2.66, "hydrostatic_bulk_modulus_GPa": 38.3}, "structure": {"cell": {"a": 8.282, "c": 21.805}, "sites": [["Sr", "3a", 0, 0, 0], ["Ca", "6c", 0, 0, 0.333], ["Ca", "18f", 0.0006, 0.335, 0.7816], ["As", "18f", 0.0008, 0.3375, 0.9224]], "relaxed_in": "r²SCAN+rVV10", "starting_structure": "a calculated one from the Alexandria database"}, "ground_state": {"method": "r²SCAN+rVV10", "program": "dft", "energy_above_hull_meV_per_atom": 20, "band_gap_eV": 1.7, "magnetic_order": "none"}, "notes_on_the_results": {"notes": ["With 2% less and more volume (steps of 0.02 in ln V), and the shape and atoms relaxed, the pressure changes by +0.78 and −0.75 GPa, which is a bulk modulus of 38.3 GPa. Each 1% of volume changes a by 0.13% and c by 0.74%.", "The r²SCAN+rVV10 gap changes by −79 meV when squeezed and by +74 meV when stretched, so dE/d ln V is 3.82 eV and dE/dP is −99.8 meV per GPa.", "The least direct gap changes by −55 meV when squeezed and by +52 meV when stretched, so its dE/d ln V is 2.66 eV and its dE/dP is −69.4 meV per GPa."]}, "run_times": {"this_property": ["r²SCAN+rVV10 relaxation in a fixed cell, 7 runs (15 atoms, 98 k-points): from 8 s (1 step) to 20 s (4 steps) on 16 vCPUs (AMD EPYC), summing to 82 s.", "r²SCAN+rVV10 single point with band energies, 3 runs (15 atoms): from 7 s (3×3×3 k-mesh, bands at 17 k-points) to 8 s (25 k-points, bands at 33 k-points) on 16 vCPUs (AMD EPYC), summing to 23 s.", "Together these used 28 vCPU-minutes."]}}